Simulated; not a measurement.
{"formula": "Rb4GeS4", "space_group": "P4_2/nmc", "property": "spin–orbit splittings at the band edges", "method": {"name": "r²SCAN with spin–orbit coupling", "program": "dft", "known_error": "In our tests on 11 semiconductors with no atom heavier than tellurium, r²SCAN's split-off energies were typically 5% under the measured ones (in Carrier and Wei, arXiv:cond-mat/0403409), while its gaps are usually too narrow, and its spin splittings have had only one test against measurement (Sakano et al., arXiv:1205.3005)."}, "notes": ["The bands, and so the gap, were made self-consistent with spin–orbit coupling, with no atom moved.", "The crystal has an inversion, which with time reversal keeps every level twofold, so no band's spins are split.", "The remaining notes are on the crystal's structure and ground state.", "The gap in r²SCAN+rVV10 is typically 20 to 30% too narrow, by our tests."], "caution": "The crystal's structure or ground state is in some doubt; see the notes after the results.", "values": {"r²SCAN_gap_without_the_coupling_eV": 2.97, "r²SCAN_gap_with_the_coupling_eV": 2.96, "valence_top_at": "Γ", "conduction_bottom_at": "Γ", "valence_spin_splitting_meV": 0, "valence_spin_splitting_coefficient_α_eV_Å": 0, "conduction_spin_splitting_meV": 0, "conduction_spin_splitting_coefficient_α_eV_Å": 0}, "structure": {"origin_choice": 2, "cell": {"a": 9.102, "c": 6.903}, "sites": [["Rb", "8g", 0.25, 0.0268, 0.5951], ["Ge", "2a", 0.75, 0.25, 0.75], ["S", "8g", 0.25, 0.5458, 0.0715]], "relaxed_in": "r²SCAN+rVV10", "starting_structure": "a calculated one from the Alexandria database"}, "ground_state": {"method": "r²SCAN+rVV10", "program": "dft", "energy_above_hull_meV_per_atom": 19, "magnetic_order": "none"}, "notes_on_the_results": {"notes": ["Without the coupling, neither edge is a threefold level that lies clear of the other bands, so no split-off energy is given.", "The remaining notes are on the crystal's structure and ground state.", "The crystal lies 19 meV per atom above another structure of this formula, one built by analogy with a form of K₄GeS₄, in space group P-43n."]}, "run_times": {"this_property": ["r²SCAN single point, 2 runs (18 atoms): 13 s (16 k-points) and 14 s (72 k-points) on 4 vCPUs (AMD EPYC).", "r²SCAN single point with band energies (18 atoms, 16 k-points, bands at 27 k-points): 10 s on 16 vCPUs (Intel Xeon).", "r²SCAN single point with band energies (18 atoms, 16 k-points, bands at 3 k-points): 12 s on 4 vCPUs (Intel Xeon).", "r²SCAN+SOC single point with band energies (18 atoms, 16 k-points, with a search for the band edges over many further k-points): 17 s on 16 vCPUs (Intel Xeon).", "Together these used 9.8 vCPU-minutes."]}}